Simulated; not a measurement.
{"material": "amorphous SiO₂/largely crystalline HfO₂ with an oxide layer of 75% Sc and 25% P", "family": "dipole layers between amorphous silica and largely crystalline hafnia", "design": {"dopant": "P", "codopant": "Sc", "share": 75}, "added_cations_1e14_per_cm2": {"P": 1.81, "Sc": 5.44}, "method": "Learned potentials made this structure. NEP89 quenched the two films, and PET-MAD relaxed them, and then, with every mass set to 25 u, melted the middle of the stack at 5000 K, held it at 3200 K for 4.5 ps, cooled it to 1400 K in 9 ps and then to 100 K, and relaxed it. r²SCAN at 500 eV (PAW, Γ point, dipole correction) then relaxed it for up to 12 steps, towards 0.12 eV/Å. Atoms tagged 0 stayed where the potentials put them, and those tagged 2 moved as one body. The undoped stacks' and crystalline oxides' values were calculated beforehand in the DFT code, with the same PAW files. A threshold shift is the vacuum step of a blank, which is the same stack with a layer of HfO₂, less this stack's. In trials with P alone, no chain of bonds joined the silica to the hafnia in 3 of 16 cells. The shift of such a cell is that of two separate faces with the oxide between them, and not of a bonded gate stack.", "check_against_measurements": "This method missed its check: for six elements, differences between mean shifts were 0.32 V off, where 0.25 was allowed and predicting no change gives 0.44. That supports a large change's direction, and not its size. The other quantities are unchecked. No measured shift was compared for P. Measured with Sc alone, in other stacks: −0.05 V for a whole film of its oxide, with fixed charge taken out (Adachi et al., ECS Transactions 11(4), 157, 2007).", "limits": "There is no silicon channel, gate metal or fixed charge, and the layer was put at the interface by hand. The potentials have no explicit long-range electrostatics. PET-MAD's energies favour large dipoles more than r²SCAN's do, so it probably exaggerates differences between layers. The slab's free faces can set its gap. The melt's height is fixed by an assumed volume for each oxide, which the added thickness mostly repeats.", "note": "This is one small glass. Its step scatters from glass to glass by 0.6 to 1.2 V, depending on the layer, so only the mean of many is a prediction. A state's shares are as the DFT code divides it among the atoms, and another division would give other shares.", "zero_of_the_shifts": "The blank only adds HfO₂ to HfO₂, which should shift nothing, yet its vacuum step lies 0.26 ± 0.05 V from that of the stack with no layer, for an unknown cause. So the zero of these shifts is unsure by about that much, and those from the blank were mostly more negative than the measured ones. This layer's mean shift is negative from the blank and positive from the stack with no layer, so the calculation doesn't show which way it moves a threshold.", "threshold_shift_of_all_cells_V": {"mean": -0.219, "standard_error": 0.077, "cells": 128, "mean_from_the_stack_with_no_layer": 0.046}, "r2SCAN": {"vacuum_step_hafnia_less_silica_eV": -1.02, "slab_gap_eV": 3.939, "highest_filled_state_shares": {"O": 0.95, "Si": 0.0, "Hf": 0.04, "P": 0.0, "Sc": 0.0}, "lowest_empty_state_shares": {"O": 0.27, "Si": 0.03, "Hf": 0.0, "P": 0.0, "Sc": 0.69}, "threshold_shift_V": -0.007, "largest_force_left_eV_per_angstrom": 0.111, "dopants": {"P": {"effective_coordination_number": 3.93, "oxygen_bond_angstrom": 1.545, "share_of_its_oxygens_on_Si": 0.0, "share_of_its_oxygens_on_Hf": 0.5}, "Sc": {"effective_coordination_number": 4.84, "oxygen_bond_angstrom": 2.066, "share_of_its_oxygens_on_Si": 0.28, "share_of_its_oxygens_on_Hf": 0.6}}, "Si_O_Si_bridges": 44, "oxygens_on_one_Si": 8, "O_O_bonds": 0}, "structure_from_the_learned_potentials": {"cell_angstrom": [10.5, 10.5, 29.0], "elements": "O Si O Si O O O O O O Si O Si O O O O Si O Si O O O Si O O Si O O O O Si Si Si O O Si O Si O O O O O O O Si Si Si O Si O Si Si O Si O O O O Si O Si Si O O O O O O Si O O Hf O O O O O O O Hf O O Hf O O Hf Hf Hf Hf O O O O O Hf O O O O O Hf O Hf Hf Hf O Hf O Hf Hf O O O Hf O Hf Hf O O O O Hf O O O O O O Hf O O Hf O O Hf O O Hf Hf O O O O O P O O Sc Sc O O Sc Sc Sc O O Sc O P O O O O O", "tags": "1000110001011011010110111001100111110001110011100010011110000100000001001121121222111222111222112121122121211221121121122122122221122211211222111111111111111111111111", "positions_angstrom": [[1.498, 3.603, 9.793], [8.499, 0.38, 6.369], [6.005, 5.307, 7.961], [9.253, 5.872, 6.904], [6.509, 1.57, 12.24], [6.816, 3.854, 10.018], [2.183, 1.842, 8.15], [8.112, 10.235, 7.812], [0.698, 2.908, 6.23], [6.185, 8.955, 9.172], [9.8, 2.844, 7.077], [9.425, 5.272, 10.259], [1.026, 2.128, 9.22], [5.594, 0.103, 7.343], [2.432, 2.851, 14.254], [8.929, 0.838, 11.46], [1.512, 9.627, 7.818], [6.422, 8.264, 10.609], [10.091, 1.973, 8.413], [9.151, 6.795, 9.827], [4.235, 3.896, 9.566], [7.318, 10.379, 5.357], [6.831, 0.895, 9.772], [2.903, 4.24, 10.398], [6.925, 9.486, 11.599], [7.854, 5.862, 6.072], [1.434, 7.113, 6.055], [0.37, 9.702, 12.228], [2.966, 8.389, 9.711], [1.994, 0.681, 5.789], [9.397, 4.352, 7.443], [0.66, 8.121, 11.918], [0.045, 0.69, 11.688], [1.569, 3.186, 12.898], [0.147, 7.174, 13.132], [5.004, 7.581, 11.14], [5.011, 2.874, 6.154], [5.503, 6.865, 5.854], [4.252, 7.87, 5.862], [7.659, 7.216, 10.436], [2.284, 7.896, 12.001], [0.9, 0.981, 10.343], [9.069, 6.907, 8.168], [4.816, 9.271, 5.146], [10.336, 7.736, 10.534], [2.956, 5.855, 10.574], [6.818, 2.448, 13.571], [2.5, 8.381, 8.21], [2.096, 2.129, 6.545], [8.59, 2.023, 6.347], [3.378, 7.388, 10.909], [5.71, 4.23, 5.573], [5.738, 3.947, 8.838], [10.051, 5.707, 13.42], [8.528, 5.699, 12.797], [7.318, 0.541, 11.288], [0.592, 4.5, 12.955], [1.685, 7.072, 7.674], [0.053, 6.23, 5.936], [9.991, 10.393, 6.063], [1.025, 9.971, 6.288], [2.828, 3.573, 11.912], [6.66, 10.376, 8.525], [6.28, 5.552, 6.36], [3.852, 8.416, 7.329], [5.303, 1.534, 5.272], [3.381, 3.003, 6.12], [5.571, 2.79, 7.699], [1.128, 8.597, 5.46], [0.612, 1.886, 12.66], [5.718, 0.02, 5.72], [2.946, 6.941, 5.369], [1.058, 5.277, 20.214], [8.152, 9.232, 18.443], [6.359, 9.174, 22.034], [2.819, 5.011, 18.336], [0.984, 0.048, 20.155], [6.356, 3.927, 22.036], [8.007, 2.614, 19.947], [8.109, 3.601, 23.846], [8.109, 8.853, 23.847], [4.607, 5.042, 22.329], [9.844, 8.187, 18.226], [4.132, 0.335, 16.352], [9.793, 1.571, 19.774], [9.858, 9.175, 22.031], [1.115, 1.159, 23.794], [8.107, 10.29, 22.321], [2.433, 1.77, 16.163], [2.915, 1.116, 19.746], [8.061, 4.122, 18.482], [9.861, 1.201, 21.84], [4.609, 1.159, 23.793], [2.855, 3.928, 22.036], [6.371, 2.76, 18.006], [8.857, 9.709, 16.24], [4.609, 10.289, 22.322], [6.414, 5.361, 18.321], [1.106, 3.599, 23.854], [1.339, 7.712, 19.611], [7.922, 4.107, 16.347], [6.358, 6.452, 21.844], [2.857, 7.705, 23.426], [8.167, 5.332, 20.174], [2.857, 2.452, 23.421], [5.731, 1.548, 16.472], [9.858, 2.455, 23.422], [1.244, 3.482, 16.435], [1.087, 3.91, 18.538], [1.104, 8.852, 23.848], [1.108, 5.04, 22.328], [9.897, 6.688, 19.668], [9.81, 0.338, 18.072], [2.86, 1.205, 21.834], [8.089, 0.047, 20.062], [2.879, 6.425, 19.776], [4.604, 3.599, 23.85], [6.324, 6.774, 19.685], [4.694, 9.189, 17.81], [9.861, 3.924, 22.035], [8.101, 1.162, 23.791], [9.752, 2.874, 18.108], [1.114, 6.412, 23.798], [1.107, 10.291, 22.321], [8.107, 7.822, 19.954], [2.862, 6.455, 21.842], [2.856, 9.18, 22.039], [9.858, 6.451, 21.844], [8.11, 6.411, 23.799], [8.184, 3.269, 13.319], [6.249, 1.451, 19.726], [6.356, 1.202, 21.835], [4.609, 8.849, 23.847], [6.359, 7.703, 23.426], [6.284, 0.188, 17.957], [1.026, 2.586, 20.055], [9.858, 7.707, 23.423], [4.668, 5.33, 20.212], [6.504, 8.171, 18.075], [6.356, 2.454, 23.419], [8.11, 5.041, 22.326], [4.608, 6.408, 23.803], [4.376, 7.711, 19.249], [4.712, 0.036, 20.182], [0.939, 0.034, 16.307], [9.598, 1.564, 15.689], [4.895, 6.62, 15.514], [4.21, 2.882, 16.229], [4.42, 7.896, 16.238], [7.572, 5.105, 14.646], [4.729, 4.206, 18.319], [6.385, 6.676, 15.144], [4.478, 2.516, 19.637], [8.182, 4.291, 11.341], [9.81, 3.554, 15.99], [1.007, 9.349, 18.544], [4.046, 6.253, 14.271], [6.74, 1.441, 14.825], [4.023, 4.23, 14.656], [9.689, 5.362, 14.955], [9.893, 0.289, 16.445], [5.805, 3.73, 13.9], [2.908, 9.933, 18.458], [2.37, 2.094, 18.069], [9.907, 5.295, 18.193], [4.65, 5.328, 16.36]]}, "structure_after_r2SCAN": {"cell_angstrom": [10.5, 10.5, 29.0], "elements": "O Si O Si O O O O O O Si O Si O O O O Si O Si O O O Si O O Si O O O O Si Si Si O O Si O Si O O O O O O O Si Si Si O Si O Si Si O Si O O O O Si O Si Si O O O O O O Si O O Hf O O O O O O O Hf O O Hf O O Hf Hf Hf Hf O O O O O Hf O O O O O Hf O Hf Hf Hf O Hf O Hf Hf O O O Hf O Hf Hf O O O O Hf O O O O O O Hf O O Hf O O Hf O O Hf Hf O O O O O P O O Sc Sc O O Sc Sc Sc O O Sc O P O O O O O", "tags": "1000110001011011010110111001100111110001110011100010011110000100000001001121121222111222111222112121122121211221121121122122122221122211211222111111111111111111111111", "positions_angstrom": [[1.487, 3.582, 9.792], [8.499, 0.38, 6.369], [6.005, 5.307, 7.961], [9.253, 5.872, 6.904], [6.684, 1.729, 12.18], [6.832, 3.82, 9.992], [2.183, 1.842, 8.15], [8.112, 10.235, 7.812], [0.698, 2.908, 6.23], [6.174, 8.968, 9.181], [9.8, 2.844, 7.077], [9.33, 5.237, 10.241], [1.029, 2.104, 9.216], [5.594, 0.103, 7.343], [2.295, 2.747, 14.21], [8.948, 0.791, 11.345], [1.512, 9.627, 7.818], [6.391, 8.292, 10.629], [10.091, 1.973, 8.413], [9.1, 6.776, 9.824], [4.243, 3.885, 9.596], [7.318, 10.379, 5.357], [6.806, 0.915, 9.753], [2.892, 4.226, 10.407], [6.864, 9.542, 11.611], [7.854, 5.862, 6.072], [1.434, 7.113, 6.055], [0.327, 9.625, 12.193], [2.936, 8.379, 9.722], [1.994, 0.681, 5.789], [9.397, 4.352, 7.443], [0.596, 8.029, 11.914], [0.044, 0.607, 11.624], [1.463, 3.137, 12.868], [0.004, 7.066, 13.082], [4.97, 7.606, 11.152], [5.011, 2.874, 6.154], [5.503, 6.865, 5.854], [4.252, 7.87, 5.862], [7.647, 7.267, 10.454], [2.221, 7.824, 12.011], [0.93, 0.922, 10.306], [9.069, 6.907, 8.168], [4.816, 9.271, 5.146], [10.324, 7.669, 10.503], [2.946, 5.841, 10.554], [6.793, 2.386, 13.678], [2.5, 8.381, 8.21], [2.096, 2.129, 6.545], [8.59, 2.023, 6.347], [3.345, 7.373, 10.92], [5.71, 4.23, 5.573], [5.738, 3.947, 8.838], [9.898, 5.605, 13.426], [8.381, 5.509, 12.766], [7.326, 0.566, 11.254], [0.422, 4.399, 12.902], [1.685, 7.072, 7.674], [0.053, 6.23, 5.936], [9.991, 10.393, 6.063], [1.025, 9.971, 6.288], [2.755, 3.573, 11.927], [6.66, 10.376, 8.525], [6.28, 5.552, 6.36], [3.852, 8.416, 7.329], [5.303, 1.534, 5.272], [3.381, 3.003, 6.12], [5.571, 2.79, 7.699], [1.128, 8.597, 5.46], [0.539, 1.821, 12.6], [5.718, 0.02, 5.72], [2.946, 6.941, 5.369], [0.713, 4.956, 20.127], [7.793, 8.911, 18.373], [5.993, 8.871, 21.947], [2.457, 4.703, 18.21], [0.616, -0.254, 20.069], [5.991, 3.624, 21.948], [7.651, 2.315, 19.891], [7.744, 3.298, 23.759], [7.743, 8.55, 23.76], [4.241, 4.739, 22.242], [9.488, 7.872, 18.178], [3.77, 0.11, 16.292], [9.435, 1.269, 19.683], [9.492, 8.873, 21.944], [0.75, 0.856, 23.707], [7.742, 9.987, 22.234], [2.124, 1.54, 16.074], [2.541, 0.842, 19.65], [7.742, 3.834, 18.415], [9.495, 0.898, 21.753], [4.244, 0.856, 23.706], [2.489, 3.626, 21.949], [6.072, 2.469, 17.9], [8.552, 9.329, 16.158], [4.243, 9.986, 22.235], [6.06, 5.052, 18.263], [0.74, 3.296, 23.767], [0.993, 7.402, 19.524], [7.658, 3.985, 16.303], [5.992, 6.149, 21.757], [2.492, 7.402, 23.339], [7.815, 5.034, 20.102], [2.492, 2.149, 23.334], [5.392, 1.265, 16.404], [9.492, 2.152, 23.335], [0.804, 3.119, 16.283], [0.705, 3.608, 18.412], [0.738, 8.549, 23.761], [0.742, 4.737, 22.242], [9.549, 6.387, 19.604], [9.441, 0.013, 17.99], [2.495, 0.902, 21.747], [7.73, -0.256, 19.979], [2.513, 6.093, 19.683], [4.238, 3.296, 23.763], [5.951, 6.466, 19.607], [4.335, 8.935, 17.802], [9.495, 3.621, 21.948], [7.735, 0.859, 23.704], [9.387, 2.56, 18.036], [0.748, 6.109, 23.711], [0.741, 9.989, 22.234], [7.74, 7.516, 19.878], [2.497, 6.152, 21.754], [2.491, 8.877, 21.952], [9.492, 6.148, 21.757], [7.744, 6.108, 23.712], [8.247, 3.086, 13.764], [5.918, 1.155, 19.639], [5.99, 0.899, 21.748], [4.243, 8.546, 23.76], [5.993, 7.4, 23.339], [5.946, -0.108, 17.87], [0.688, 2.276, 19.939], [9.492, 7.404, 23.336], [4.293, 5.018, 20.122], [6.124, 7.877, 18.023], [5.99, 2.151, 23.332], [7.744, 4.738, 22.239], [4.242, 6.106, 23.716], [3.994, 7.406, 19.17], [4.358, -0.269, 20.076], [0.585, -0.2, 16.209], [9.124, 1.214, 15.637], [4.602, 6.465, 15.448], [3.936, 2.673, 16.181], [4.049, 7.701, 16.168], [7.394, 5.099, 14.69], [4.376, 3.899, 18.213], [6.097, 6.596, 15.122], [4.144, 2.209, 19.516], [8.211, 4.132, 11.303], [9.398, 3.223, 15.702], [0.651, 9.036, 18.465], [3.826, 6.057, 14.169], [6.368, 1.25, 14.726], [3.914, 4.038, 14.585], [9.523, 5.277, 14.953], [9.531, -0.039, 16.368], [5.796, 3.694, 13.86], [2.53, 9.676, 18.377], [2.054, 1.856, 17.964], [9.566, 5.005, 18.149], [4.382, 5.157, 16.275]]}, "run_times": ["melt and quench of 2 cells with the learned potential PET-MAD, 64 runs (166 atoms): 2,189 to 5,757 s each on 4 vCPUs (AMD EPYC, Intel Xeon).", "r²SCAN relaxation, 128 runs (166 atoms): 149 to 872 s each on 16 vCPUs (AMD EPYC, Intel Xeon).", "HSE06 single point, 4 runs (166 atoms): 520 to 951 s each on 16 vCPUs (AMD EPYC, Intel Xeon)."]}